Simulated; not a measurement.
{"film": "amorphous In–Ga–Zn oxide (In:Ga:Zn = 1:2:1)", "defect": "one added H", "method": "Plane-wave PAW DFT in VASP 6.6.1, with the potentials In_d, Ga_d_GW, Zn, O and H, at 450 eV, in a periodic amorphous cell of about 72 metal atoms, made self-consistent at the one k-point (¼, ¼, ¼). Each run begins with a rough one in PBEsol, which in a charged cell gives a BRMIX warning, as it starts from neutral atoms. Every run is a single point at a structure that r²SCAN relaxed in our DFT code, in a cell that a learned potential had quenched. A defect's structure is a minimum from a search about one site. It needn't be the lowest there, nor its charge the stable one. The cell has one defect for about 100 O, and a uniform background cancels any charge. Its O are matched to the perfect film's by the least movement, which also names any vacant site, and a distance from the defect is from the nearest of that site and its H. r²SCAN and LAK are meta-GGAs, and HSE06 is a screened hybrid. A quadrupole coupling, as NMR sees it, is C_Q = eQV_zz/h, where V_zz is the largest principal value in size of the electric field gradient at the nucleus, with the atoms at rest and no spin. η is that tensor's asymmetry, from 0 to 1, and near 1 the sign of C_Q means little. Q is 2.85783 for ²H, −25.58 for ¹⁷O, 772 for ¹¹⁵In, 107 for ⁷¹Ga and 122 for ⁶⁷Zn, in mb (Pyykkö, Mol. Phys. 116, 1328, 2018), the last good to 8%. The cores are frozen, so their polarisation is left out. The atoms described are any H, any hydroxyl's O, the nearest metal to any H on metal and, where electrons are trapped, the nearby metal or pair of metals whose spheres gain most s electrons in r²SCAN. Beside an H, those must also match the metals that hold the electrons in our DFT code. If that leaves no O or no metal, the most changed one is added, which is that within 4 Å whose 1s level the defect moves most, up or down. In, Ga and Zn count as bonded to O within 2.65, 2.35 and 2.5 Å, and to H within 2.45, 2.2 and 2.25, and H to O within 1.3.", "film's_making": "The film is modelled by 8 cubic, periodic and stoichiometric cells of 171 atoms, with no surface and no hydrogen of their own. A learned potential cooled each from a melt, at 10 K/ps from 1,900 to 700 K, at no pressure. r²SCAN relaxed the cells to zero pressure, though a cube keeps a shear stress of about 1 GPa, and aged them: it put a vacancy (neutral, and +2) or a proton at each O, or a hydride beside each metal atom, relaxed, undid that and relaxed again, and kept any form that was over 0.04 eV lower with no O–O or metal–metal bond. A wider search can still find lower ones. A sputtered or ALD film isn't made so, and its structure may differ.", "known_errors": "Against PySCF's r²SCAN with all electrons in 11 small molecules, the gradients at In, Ga and Zn were on average 10 to 12% too small with the usual potentials, and 2 to 4% with semicore ones, which free the next s and p shells. With either they were about 4% too small at O, and 3% too large at H. In four cells of amorphous InGaZnO₄, semicore potentials raised In's by 10%, Ga's by 9% and Zn's by 4%. No value here is corrected for that. In five defects' cells with the usual potentials, a cutoff of 600 eV or four k-points moved an element's in r²SCAN by under 1% on average. No larger cell was tried, and no second code has repeated a film.", "lab_check": "Against seven measured couplings of Zn, Ga and O in crystalline oxides and hydroxides, r²SCAN's median miss was 20%, which misses our bar of 15%, LAK's 20% and HSE06's 18%. r²SCAN's were 20 to 26% too small at three Ga, 43% at the one Zn, and up to 17% too large at three O. With semicore potentials, which we tried afterwards, its median miss was 18%. We found none at In or H, or in a film.", "series": "Quadrupole couplings: added H atoms in amorphous In–Ga–Zn oxide (In:Ga:Zn = 1:2:1)", "cell": {"name": "cell 7, site 89", "atoms_with_no_defect": "In18 Ga36 Zn18 O99", "side_Å": 12.81, "film's_density_g/cm³": 5.66}, "charge": "+1", "hydrogen_is": "a hydroxyl", "atoms_within_4_Å_of_the_defect_or_described_below,_by_their_numbers_in_this_cell,_xyz_in_Å": "H 171: 0.00 0.00 0.00; O 168: -0.40 0.74 -0.49; O 91: -0.38 -2.16 0.97; In 12: -1.08 -0.05 -2.39; Zn 71: -2.02 1.57 0.85; O 129: 2.33 -0.78 1.37; O 148: -2.70 -0.24 0.77; In 9: 0.70 2.72 -0.44; Zn 63: 2.76 0.76 0.18; In 10: -1.57 -0.94 2.34; O 160: 2.18 1.43 -1.53; Zn 59: -1.98 -2.54 -0.13; O 89: 0.76 -0.60 -3.17; O 92: -1.44 -2.21 -2.01; O 164: -0.64 3.12 1.14; O 100: 2.24 2.37 1.15; Zn 54: 0.21 -3.05 -1.63; O 144: -1.62 1.18 2.85; O 109: -3.16 0.15 -1.86; O 96: 1.94 -3.04 -0.85; Zn 61: 1.53 -1.60 2.99; Ga 28: 2.43 0.06 -2.86; Ga 53: 2.78 -2.47 0.61; O 120: -0.31 3.13 -2.23", "nuclei": [{"nucleus": "²H of atom 171", "is": "a hydroxyl's H", "neighbours_(and_how_many_O_each_metal_has)": "nearest O at 0.971 and 2.40 Å; its O has In at 2.17 Å (5 O), In at 2.26 Å (6 O), Zn at 2.26 Å (5 O)", "C_Q_MHz": {"r²SCAN": 0.285, "LAK": 0.285, "HSE06": 0.286}, "η": {"r²SCAN": 0.04, "LAK": 0.04, "HSE06": 0.04}}, {"nucleus": "¹⁷O of atom 168", "is": "a hydroxyl's O", "neighbours_(and_how_many_O_each_metal_has)": "In at 2.17 Å (5 O), In at 2.26 Å (6 O), Zn at 2.26 Å (5 O); H at 0.971 Å", "from_the_defect_Å": 0.97, "in_the_perfect_film": "Zn at 1.97 Å (5 O), In at 2.06 Å (5 O), In at 2.12 Å (6 O)", "moved_from_there_Å": 0.24, "in_the_perfect_film_in_r²SCAN": {"C_Q_MHz": -3.75, "η": 0.82}, "C_Q_MHz": {"r²SCAN": -6.76, "LAK": -7.07, "HSE06": -6.73}, "η": {"r²SCAN": 0.78, "LAK": 0.71, "HSE06": 0.8}}, {"nucleus": "⁶⁷Zn of atom 71", "is": "the most changed metal within 4 Å", "neighbours": "O at 1.93, 1.93, 2.07, 2.09 and 2.26 Å; nearest metal Ga at 2.93 Å", "from_the_defect_Å": 2.7, "in_the_perfect_film": "O at 1.93, 1.97, 1.97, 2.13 and 2.30 Å; nearest metal In at 2.89 Å", "moved_from_there_Å": 0.1, "in_the_perfect_film_in_r²SCAN": {"C_Q_MHz": 20.9, "η": 0.53}, "C_Q_MHz": {"r²SCAN": -23.3, "LAK": -23.7, "HSE06": -24.1}, "η": {"r²SCAN": 0.81, "LAK": 0.82, "HSE06": 0.79}}], "other_atoms_within_4_Å": {"columns": "the atom (and its neighbours), its distance from the defect in Å, C_Q in MHz in the perfect film in r²SCAN, the same here in r²SCAN, LAK and HSE06, and η here in r²SCAN", "rows": ["O 91 (InGaZn) 2.40 3.92 -3.46 -3.37 -3.55 0.99", "In 12 (5 O) 2.63 233 219 217 231 0.97", "O 129 (GaZn3) 2.82 2.28 2.07 1.90 2.12 0.89", "O 148 (InGaZn) 2.82 -3.81 4.60 4.30 4.77 0.66", "In 9 (6 O) 2.84 140 94 93 98 0.67", "Zn 63 (4 O) 2.87 -15.2 15.0 15.1 -15.4 0.99", "In 10 (5 O) 2.97 262 -261 -260 -275 0.97", "O 160 (InGaZn2) 3.02 3.47 3.47 3.28 3.61 0.27", "Zn 59 (4 O) 3.23 38.5 32.1 32.6 32.4 0.76", "O 89 (In2Ga) 3.31 5.34 5.48 5.07 5.74 0.59", "O 92 (InGaZn2) 3.32 -3.42 3.28 -3.21 3.38 0.98", "O 164 (In2GaZn) 3.38 3.54 2.44 2.29 2.61 0.80", "O 100 (InGa2Zn) 3.46 3.26 2.70 2.55 2.80 0.95", "Zn 54 (4 O) 3.47 -27.3 -24.9 -25.1 -26.0 0.29", "O 144 (In3Zn) 3.49 4.49 4.00 3.67 4.25 0.42", "O 109 (InGa2) 3.67 4.77 4.70 4.28 4.94 0.82", "O 96 (Ga2Zn) 3.70 4.75 4.83 4.47 5.04 0.61", "Zn 61 (4 O) 3.72 21.7 20.8 21.1 21.2 0.73", "Ga 28 (4 O) 3.75 19.5 19.6 19.7 20.1 0.59", "Ga 53 (4 O) 3.77 22.8 21.9 21.9 22.8 0.85", "O 120 (InGaZn) 3.85 4.54 4.57 4.34 4.71 0.41"]}, "run_times": ["r²SCAN ground state, with core levels and field gradients, in VASP, 2 runs (171 to 172 atoms): 662 to 811 s each on 16 vCPUs (AMD EPYC).", "LAK ground state, with core levels and field gradients, in VASP (172 atoms): 789 s on 16 vCPUs (AMD EPYC).", "HSE06 ground state, with core levels and field gradients, in VASP (172 atoms): 2,515 s on 16 vCPUs (AMD EPYC)."]}